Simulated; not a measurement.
{"formula": "CaCo2Si2", "space_group": "I4/mmm", "property": "surface energy and work function", "of": {"face": "(1 0 3)", "termination": "Co, with Si at 0.38 Å beneath it as cut"}, "method": {"name": "r²SCAN on a slab", "program": "dft", "known_error": "In our r²SCAN tests, work functions were 0.2 eV too low on average and up to 0.7 (37 faces of 16 crystals), and five elements' mean surface energies within 21% of measurement; compounds' are untested."}, "notes": ["The slab has no spin, so any moment that Co would take up at the face is left out.", "The surface stress is rough: in our test on one face of a metal, it went from 0.8 to 1.9 N/m with the mesh and the thickness.", "The slab is bare and stoichiometric. A learned potential (PET-OMat) chose its cut and starting positions, from which r²SCAN relaxed it. A reconstruction may have been missed, and no other thickness was tried."], "values": {"surface_energy_J_per_m2": 1.6, "work_function_eV": 3.85, "tensile_surface_stress_averaged_over_directions_N_per_m": -0.5, "outer_atoms_move_out_from_slab_middle_A": {"Co": -0.24}}, "structure": {"cell": {"a": 3.865, "c": 9.891}, "sites": [["Ca", "2a", 0, 0, 0], ["Co", "4d", 0, 0.5, 0.25], ["Si", "4e", 0, 0, 0.3663]], "relaxed_in": "r²SCAN", "starting_structure": "a calculated one from the Materials Project", "slab": {"atoms": 30, "thickness_A": 15.0, "surface_cell": {"a": 3.86, "b": 7.86, "gamma": 104.2}}}, "ground_state": {"method": "r²SCAN", "program": "dft", "energy_above_hull_meV_per_atom": 0, "magnetic_order": "none"}, "notes_on_the_results": {"notes": ["The cut breaks 20.4 Ca–Co (3.14 Å), 13.6 Ca–Si (3.04 Å), 6.8 Co–Co (2.73 Å), 6.8 Co–Si (2.25 Å) and 3.4 Si–Si (2.65 Å) bonds per nm², for the two new faces together."]}, "run_times": {"this_property": ["The learned potential PET-OMat, first guess at the structure, which DFT may not use (5 atoms): 8 s on 4 vCPUs (AMD EPYC).", "The learned potential PET-OMat, screening and relaxations of candidate slabs, 3 runs (at most 112 atoms): from 32 s (1 face) to 97 s (12 faces) on 16 vCPUs, summing to 2.8 min.", "r²SCAN relaxation in a fixed cell (15 atoms, 100 k-points, cell with vacuum, 4 steps): 44 s on 4 vCPUs (Intel Xeon 6975P-C).", "r²SCAN relaxation in a fixed cell, 4 runs (cell with vacuum): from 21 s (20 atoms, 100 k-points, 5 steps) to 64 s (40 atoms, 35 k-points, 5 steps) on 16 vCPUs, summing to 2.5 min.", "r²SCAN single point, 5 runs: from 10 s (5 atoms, 14×14×14 k-mesh) to 1.8 min (10 atoms, 1,400 k-points) on 4 vCPUs, summing to 4.0 min.", "r²SCAN single point, 5 runs: from 28 s (20 atoms, 196 k-points, cell with vacuum) to 73 s (40 atoms, 70 k-points, cell with vacuum) on 16 vCPUs (AMD EPYC), summing to 3.4 min.", "Together these used 2.7 vCPU-hours.", "These runs were for 5 cuts of its faces together."]}}